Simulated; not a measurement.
{"formula": "TaAuZn2", "space_group": "P4mm", "property": "relaxed structure and formation energy", "method": {"name": "r²SCAN", "program": "our DFT code", "known_error": "On alloys and other crystals with few anions or none in our tests, it missed measured formation enthalpies by 0.05 eV per atom and volumes by 1.5% on average. Its competing phases and elements may have used any of our builds. Put on one zero, their energies agreed within 0.13 meV per atom in nine of ten, but about one magnetic run in fifty ended in another state."}, "notes": ["A learned potential took the relaxation's first steps, and DFT finished it. No distortion of lower symmetry was looked for, except any that an order of spins or orbitals brings, so the crystal may be unstable against one.", "The values with spin–orbit coupling rest on a further run, with no atom moved. All the others leave it out. In our tests on six compounds, our DFT code and VASP differed by 0.01 eV per atom on average in the coupling's effect on the formation energy.", "The hull is built from a list of measured and predicted phases of these elements, in the same method. Most of those were relaxed by a learned potential and then loosely by DFT, which in a few left the potential's cell as it was.", "In our tests the cohesive energies of 22 transition metals missed by 0.4 eV per atom on average, and a compound carries its elements' errors in proportion.", "The states at the Fermi level are averaged over about 0.1 eV.", "A label such as Zn1 counts that element's sites, in the structure's order.", "The formation energy is relative to bcc Ta, fcc Au and hcp Zn.", "Our list of phases has no other structure of this formula, so none was compared."], "values": {"formation_energy_eV_per_atom": -0.105, "energy_above_hull_meV_per_atom": 86, "cohesive_energy_eV_per_atom": 3.69, "band_gap_eV": 0.0, "states_at_fermi_level_per_eV_per_atom": 0.27, "unenhanced_sommerfeld_coefficient_mJ_per_K2_per_mol_of_atoms": 0.64, "density_g_per_cm3": 13.54, "volume_Å3_per_atom": 15.59, "magnetic_order": "none", "formation_energy_with_spin_orbit_eV_per_atom": -0.115, "band_gap_with_spin_orbit_eV": 0.0, "states_at_fermi_level_with_spin_orbit_per_eV_per_atom": 0.28, "dimensions_of_bonding": 3, "is_polar": true, "nearest_neighbours_Å": {"Zn–Zn": 2.63, "Au–Zn": 2.74, "Ta–Zn": 2.77}, "neighbours": {"Ta": "4 Zn at 2.77 Å, 4 Au at 2.91 Å and 4 Ta at 2.91 Å [cuboctahedron]", "Au": "4 Zn at 2.74 Å, 4 Ta at 2.91 Å and 4 Au at 2.91 Å [cuboctahedron]", "Zn1": "8 Zn (4 at 2.63 and 4 at 2.91 Å) and 4 Au at 2.74 Å [cuboctahedron]", "Zn2": "8 Zn (4 at 2.63 and 4 at 2.91 Å) and 4 Ta at 2.77 Å [cuboctahedron]"}, "lowest_mixture_of_other_formulas": [{"formula": "Ta6Zn7", "space_group": "R-3m", "share_of_atoms": 0.492, "formation_energy_eV_per_atom": -0.154, "structure_is_from": "the Materials Project"}, {"formula": "AuZn", "space_group": "P2_13", "share_of_atoms": 0.47, "formation_energy_eV_per_atom": -0.232, "structure_is_by_analogy": true}, {"formula": "Ta3Au2", "space_group": "I4/mmm", "share_of_atoms": 0.038, "formation_energy_eV_per_atom": -0.172, "structure_is_by_analogy": true}], "energy_above_that_mixture_meV_per_atom": 86}, "structure": {"cell": {"a": 2.911, "c": 7.361}, "sites": [["Ta", "1a", 0, 0, 0], ["Au", "1b", 0.5, 0.5, 0.2787], ["Zn", "1a", 0, 0, 0.5249], ["Zn", "1b", 0.5, 0.5, 0.7482]], "relaxed_in": "r²SCAN", "before_relaxation": {"source": "a calculated one from the Alexandria database", "space_group": "P4mm", "cell": {"a": 2.935, "c": 7.488}, "sites": [["Ta", "1a", 0, 0, 0], ["Au", "1b", 0.5, 0.5, 0.275], ["Zn", "1a", 0, 0, 0.5242], ["Zn", "1b", 0.5, 0.5, 0.751]]}}, "notes_on_the_results": {"notes": ["The AuZn in the mixture lies 10 meV per atom below a measured form, which is in space group Pm-3m (COD 1510322).", "No lower state came from starting with parallel spins."]}, "run_times": {"relaxation_and_ground_state": ["The learned potential PET-MAD, first guess at the structure, which DFT may not use (4 atoms): 15 s on 4 vCPUs (Intel Xeon).", "Our DFT code, r²SCAN single point, 4 runs (4 atoms): from 5 s (486 k-points, light settings) to 7 s (128 k-points, spin-polarised) on 4 vCPUs (AMD EPYC), summing to 23 s.", "Our DFT code, r²SCAN relaxation (4 atoms, 588 k-points, 6 steps): 9 s on 4 vCPUs (AMD EPYC).", "Our DFT code, r²SCAN relaxation (4 atoms, 3,380 k-points, 6 steps): 18 s on 16 vCPUs (Intel Xeon).", "Our DFT code, r²SCAN single point with band energies (4 atoms, 726 k-points, bands at 288 k-points): 7 s on 4 vCPUs (AMD EPYC).", "Our DFT code, r²SCAN single point with density of states (4 atoms, 2,250 k-points): 15 s on 4 vCPUs (Intel Xeon).", "Our DFT code, r²SCAN+SOC single point with density of states (4 atoms, 2,250 k-points): 30 s on 16 vCPUs (Intel Xeon).", "Together these used 17 vCPU-minutes."]}}